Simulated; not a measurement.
{"film": "amorphous In–Ga oxide (In:Ga = 3:1)", "defect": "one added H", "method": "Plane-wave PAW DFT in VASP 6.6.1, with the potentials In_d, Ga_d_GW, Zn, O and H, at 450 eV, in a periodic amorphous cell of about 72 metal atoms, made self-consistent at the one k-point (¼, ¼, ¼). Each run begins with a rough one in PBEsol, which in a charged cell gives a BRMIX warning, as it starts from neutral atoms. Every run is a single point at a structure that r²SCAN relaxed in our DFT code, in a cell that a learned potential had quenched. A defect's structure is a minimum from a search about one site. It needn't be the lowest there, nor its charge the stable one. The cell has one defect for about 100 O, and a uniform background cancels any charge. Its O are matched to the perfect film's by the least movement, which also names any vacant site, and a distance from the defect is from the nearest of that site and its H. r²SCAN and LAK are meta-GGAs, and HSE06 is a screened hybrid. A shift is a core electron's binding energy, as XPS sees it, less its element's mean in the perfect cell. An initial-state shift has no hole, and is that of the depth of r²SCAN's 1s level, for the metals too. A shift with the hole comes from the cost in total energy of taking an electron from one atom's O 1s, In 3d, Ga 2p or Zn 2p shell and out of the cell, while the valence electrons relax, without spin, and the atoms and the other core electrons are held. That cost less the 1s level's depth is set against its mean over eight O, or two atoms of that metal, drawn at random from the perfect cell, and the difference is added to the initial-state shift. A defect's cell is aligned with the perfect one on the levels of the half of the atoms that lie furthest from the defect. The atoms described are any hydroxyl's O, the nearest metal to any H on metal and, where electrons are trapped, the nearby metal or pair of metals whose spheres gain most s electrons in r²SCAN. Beside an H, those must also match the metals that hold the electrons in our DFT code. If that leaves no O or no metal, the most changed one is added, which is that within 4 Å whose 1s level the defect moves most, up or down. In, Ga and Zn count as bonded to O within 2.65, 2.35 and 2.5 Å, and to H within 2.45, 2.2 and 2.25, and H to O within 1.3.", "film's_making": "The film is modelled by 8 cubic, periodic and stoichiometric cells of 180 atoms, with no surface and no hydrogen of their own. A learned potential cooled each from a melt, at 10 K/ps from 1,900 to 700 K, at no pressure. r²SCAN relaxed the cells to zero pressure, though a cube keeps a shear stress of about 1 GPa, and aged them: it put a vacancy (neutral, and +2) or a proton at each O, or a hydride beside each metal atom, relaxed, undid that and relaxed again, and kept any form that was over 0.04 eV lower with no O–O or metal–metal bond. A wider search can still find lower ones. A sputtered or ALD film isn't made so, and its structure may differ.", "known_errors": "An initial-state shift can have the wrong sign beside a defect: in our first 450 or so defects, r²SCAN's hole added 0.4 to 1.0 eV at a hydroxyl, and took 0.3 to 1.0 eV from a metal with trapped electrons, 0.2 ± 0.1 from a hydride's metal and 0.1 ± 0.2 from an O beside a vacancy. Beside a charged defect that was alone, with no free carriers, the shifts would be roughly 0.2 eV higher for each positive charge and lower for each negative one, which can be 100% of them, and that isn't added. The few drawn atoms leave the zero of the shifts with a hole unsure by about 0.04 eV, or 8% of a shift of 0.5 eV. In five defects' cells, a cutoff of 600 eV or four k-points moved r²SCAN's shifts by at most 0.01 eV, or 2% of their mean size. Between gases, such shifts were within about 5% of those of PySCF with all electrons, though each metal had only two or three gases. No larger cell was tried, and no second code has repeated a film.", "lab_check": "Against hydroxyls' measured O 1s shifts in eight crystalline hydroxides and oxyhydroxides, r²SCAN's were 14% (0.16 eV) off on average, mostly too small, which passes our bar of 25%. LAK's and HSE06's were 12% off. In amorphous InGaZnO₄, ZnGa₂O₄ and ZnAl₂O₄, seven separations of O 1s from a metal's line, less the same in that metal's own oxide, were 92% (0.23 eV) off in r²SCAN, which misses that bar, though the sources themselves scatter by 0.1 to 0.3 eV. The shifts of metal–metal bonds in GaSe and InSe had the right sign and were 33% too small, but are too few for a test. No shift at a vacancy or a hydride was checked.", "series": "XPS shifts: added H atoms in amorphous In–Ga oxide (In:Ga = 3:1)", "cell": {"name": "cell 6, site 172", "atoms_with_no_defect": "In54 Ga18 O108", "side_Å": 13.28, "film's_density_g/cm³": 6.51}, "charge": "−1", "hydrogen_is": "H on metal", "atoms_within_4_Å_of_the_defect_or_described_below,_by_their_numbers_in_this_cell,_xyz_in_Å": "H 180: 0.00 0.00 0.00; In 13: 1.25 0.30 1.25; In 11: -1.73 0.03 -0.86; O 113: -0.25 0.61 -2.25; O 111: 0.77 -1.84 1.42; O 172: -1.95 1.52 0.66; O 153: -0.90 -2.14 -1.39; O 103: 2.26 1.53 -0.32; O 90: -0.10 0.86 2.71; In 24: -1.06 -2.55 0.82; O 99: -2.77 -1.27 0.72; In 21: 0.39 -1.35 -2.89; In 48: 1.76 1.50 -2.39; O 146: 3.22 -0.69 1.13; In 12: 2.51 -2.64 0.60; In 17: -0.96 2.72 2.31; O 118: -2.81 1.69 -1.87; O 105: 0.39 3.69 1.17; O 128: 2.18 -0.42 -3.24; In 26: -3.45 0.63 1.91", "about_this_form": ["This form came from a search for H on metal, which usually isn't the lowest at this charge: in r²SCAN a hydroxyl beside a metal–metal bond is often lower."], "atoms": [{"line": "O 1s of atom 111", "is": "the most changed O within 4 Å", "neighbours_(and_how_many_O_each_metal_has)": "In at 2.05 Å (5 O), In at 2.09 Å (5 O), In at 2.19 Å (5 O)", "from_the_defect_Å": 2.44, "in_the_perfect_film": "In at 2.07 Å (5 O), In at 2.07 Å (6 O), In at 2.15 Å (5 O)", "moved_from_there_Å": 0.8, "initial-state_shift_in_r²SCAN_eV": -0.62, "of_which_the_change_from_the_perfect_film_eV": -0.3, "shift_with_the_hole_eV": {"r²SCAN": -0.76, "LAK": -0.79, "HSE06": -0.78}}, {"line": "In 3d of atom 13", "is": "the nearest metal to an H on metal", "neighbours": "O at 2.07, 2.19, 2.21, 2.24 and 2.31 Å; H at 1.80 Å; nearest metal Ga at 3.07 Å", "from_the_defect_Å": 1.8, "in_the_perfect_film": "O at 2.02, 2.07, 2.11, 2.20 and 2.24 Å; nearest metal Ga at 3.06 Å", "moved_from_there_Å": 0.2, "initial-state_shift_in_r²SCAN_eV": -0.24, "of_which_the_change_from_the_perfect_film_eV": -0.21, "shift_with_the_hole_eV": {"r²SCAN": -0.41, "LAK": -0.44, "HSE06": -0.44}}], "other_atoms_within_4_Å": {"columns": "the atom (and its neighbours), its distance from the defect in Å, its initial-state shift in r²SCAN, and the change in that from the perfect film, in eV", "rows": ["In 11 (6 O and 1 H, was 6 O) 1.93 -0.30 -0.01", "O 113 (In4) 2.34 -0.50 -0.16", "O 172 (In3Ga) 2.56 -0.60 -0.15", "O 153 (In5, was In4) 2.71 -0.26 0.03", "O 103 (In4) 2.75 0.07 -0.29", "O 90 (In3) 2.84 -0.67 -0.21", "In 24 (5 O, was 6 O) 2.88 0.15 0.11", "O 99 (In4) 3.13 0.20 0.07", "In 21 (5 O) 3.21 -0.33 -0.01", "In 48 (6 O) 3.33 -0.39 0.02", "O 146 (In3Ga) 3.48 -0.12 -0.01", "In 12 (5 O) 3.69 -0.13 -0.05", "In 17 (6 O) 3.69 -0.85 -0.06", "O 118 (In3Ga) 3.77 -0.66 -0.07", "O 105 (In3) 3.89 -0.81 -0.07", "O 128 (In3) 3.92 -0.28 0.04", "In 26 (7 O, was 6 O) 3.99 -0.06 -0.02"]}, "initial-state_shifts_in_r²SCAN_of_the_cell's_108_O": {"mean_change_from_the_perfect_film_of_the_11_within_4_Å_eV": -0.1, "greatest_eV": {"here": 0.81, "at_the_same_sites_in_the_perfect_film": 0.85}, "number_over_+0.8_eV": {"here": 2, "at_the_same_sites_in_the_perfect_film": 3}}, "rough_addition_to_the_shifts_beside_the_defect_if_it_were_alone,_with_no_background_or_free_carriers,_as_a_point_charge_in_the_film's_calculated_static_permittivity_eV": -0.17, "mean_seconds_for_one_hole_on_16_vCPUs,_with_the_last_two_starting_from_r²SCAN's_orbitals": {"the start in PBEsol": 237, "r²SCAN": 382, "LAK": 550, "HSE06": 2092}, "run_times": ["r²SCAN ground state, with core levels and field gradients, in VASP, 2 runs (180 to 181 atoms): 409 to 853 s each on 16 vCPUs (AMD EPYC).", "single points with a core hole in r²SCAN, then LAK, then HSE06, in VASP, 2 runs (181 atoms): 2,596 to 3,930 s each on 16 vCPUs (AMD EPYC).", "LAK ground state, with core levels and field gradients, in VASP (181 atoms): 959 s on 16 vCPUs (AMD EPYC).", "HSE06 ground state, with core levels and field gradients, in VASP (181 atoms): 2,641 s on 16 vCPUs (Intel Xeon)."]}